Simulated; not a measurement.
{"formula": "C18H18N2O8", "space_group": "P-1", "property": "band gap", "method": {"name": "HSE06, without phonons or spin–orbit coupling, but for the values that name the coupling", "program": "dft", "known_error": "In our tests on crystals other than halides to which it gave 4 to 6 eV, HSE06 missed 14 measured band gaps by 0.4 eV on average, nearly always too narrow, and 28 edges of absorption by as much, either way."}, "notes": ["Coordinates of k are in the reciprocal axes of the conventional cell."], "values": {"band_gap_eV": 4.06, "gap_type": "direct", "valence_top_at": "zone-boundary point k = (0.5, 0.5, 0.5)", "conduction_bottom_at": "zone-boundary point k = (0.5, 0.5, 0.5)", "least_direct_gap_eV": 4.06, "band_gap_with_spin_orbit_eV": 4.06}, "structure": {"cell": {"a": 5.387, "b": 6.792, "c": 11.739, "alpha": 74.96, "beta": 82.71, "gamma": 76.67}, "sites": [["C", "2i", 0.0368, 0.22, 0.0034], ["C", "2i", 0.0764, 0.6182, 0.1859], ["C", "2i", 0.1442, 0.9711, 0.4791], ["C", "2i", 0.1791, 0.9897, 0.3461], ["C", "2i", 0.1947, 0.6879, 0.9483], ["C", "2i", 0.2525, 0.7544, 0.5498], ["C", "2i", 0.3117, 0.5189, 0.1451], ["C", "2i", 0.3758, 0.5524, 0.0234], ["C", "2i", 0.4439, 0.8969, 0.3018], ["H", "2i", 0.0222, 0.5965, 0.2799], ["H", "2i", 0.0451, 0.914, 0.3191], ["H", "2i", 0.134, 0.1532, 0.2981], ["H", "2i", 0.1818, 0.1156, 0.0594], ["H", "2i", 0.23, 0.7224, 0.8531], ["H", "2i", 0.2452, 0.0752, 0.5028], ["H", "2i", 0.269, 0.4673, 0.5585], ["H", "2i", 0.3367, 0.1419, 0.8413], ["H", "2i", 0.4412, 0.4198, 0.2096], ["O", "2i", 0.193, 0.6058, 0.5105], ["O", "2i", 0.369, 0.721, 0.6375], ["O", "2i", 0.391, 0.2146, 0.6328], ["O", "2i", 0.4798, 0.9438, 0.1868], ["N", "2i", 0.0952, 0.2534, 0.8867]], "relaxed_in": "r²SCAN+rVV10", "starting_structure": "a measured one from the Crystallography Open Database"}, "ground_state": {"method": "r²SCAN+rVV10", "program": "dft", "energy_above_hull_meV_per_atom": 178, "band_gap_eV": 2.95, "magnetic_order": "none"}, "notes_on_the_results": {"notes": ["The conduction bands are as low at the zone-boundary point k = (0.5, 0.5, 0), to within 0.01 eV.", "Spin–orbit coupling doesn't change the gap in r²SCAN on this structure, and so is taken not to change HSE06's."]}, "run_times": {"this_property": ["HSE06 single point with band energies (46 atoms, 30 k-points, bands at 6 k-points): 23 s on 32 vCPUs (AMD EPYC).", "r²SCAN single point, 2 runs (46 atoms): 6 s (24 k-points) and 16 s (120 k-points) on 16 vCPUs (AMD EPYC).", "r²SCAN single point with band energies, 2 runs (46 atoms, 24 k-points): 9 s (bands at 29 k-points) and 18 s (bands at 107 k-points) on 16 vCPUs (AMD EPYC).", "r²SCAN+SOC single point with band energies (46 atoms, 24 k-points, with a search for the band edges over many further k-points): 23 s on 16 vCPUs (AMD EPYC).", "Together these used 31 vCPU-minutes.", "Of these, the runs added for a study of the band edges with spin–orbit coupling (methods run: r²SCAN, r²SCAN+SOC) used 19 vCPU-minutes.", "A calculation may also rest on runs that weren't added for it."]}}